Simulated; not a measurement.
{"formula": "Cd2SnSiAs4", "space_group": "I-4", "property": "self-trapping of a carrier as a small polaron", "of": {"carrier": "hole"}, "method": {"name": "r²SCAN+rVV10 supercell at one k-point, searched from several distortions in PBEsol, with the carrier's self-interaction avoided by taking its energy from an orbital of the distorted, neutral cell and its forces from a run with a twentieth of it", "program": "VASP 6.6.1, with our DFT code for the permittivities", "known_error": "In 34 cases in oxides and halides, of which only three were free holes, it agreed with measurement on whether a carrier traps itself."}, "notes": ["A starting distortion around a single atom was calculated for As, and for no other element.", "Only a few of the crystal's bonds and sites were distorted, so a trap elsewhere isn't ruled out.", "The values leave out spin–orbit coupling."], "caution": "The crystal's structure or ground state is in some doubt; see the notes after the results.", "structure": {"cell": {"a": 6, "c": 11.447}, "sites": [["Cd", "2a", 0, 0, 0], ["Cd", "2c", 0, 0.5, 0.25], ["Sn", "2b", 0, 0, 0.5], ["Si", "2d", 0, 0.5, 0.75], ["As", "8g", 0.2279, 0.2697, 0.6333]], "relaxed_in": "r²SCAN+rVV10", "starting_structure": "a calculated one, made by putting other elements into a structure from the Materials Project or the Crystallography Open Database and relaxing it with the learned potential PET-OMat"}, "values": {"trapping_energy_eV": 0.0}, "ground_state": {"method": "r²SCAN+rVV10", "program": "our DFT code", "energy_above_hull_meV_per_atom": 2, "magnetic_order": "none"}, "notes_on_the_results": {"notes": ["The supercell has 48 atoms, and its images lie 11.1 Å apart. In that cell, at one mean-value k-point, away from Γ, VASP relaxed one starting distortion with PBEsol, in which it never bound the hole, and then that one with r²SCAN+rVV10. In r²SCAN+rVV10, at that k-point, the undistorted cell's highest filled orbital is 77% on As, 13% on Cd and 8% on Sn, counting only what lies within spheres about the atoms.", "No self-trapped hole was found. From the likeliest starting structure it spread too far to count as localised in both functionals, even when the forces that it exerts on the atoms were artificially increased. So the trapping energy is given as 0. A large polaron, wider than the cell, isn't ruled out.", "The remaining notes are on the crystal's structure and ground state.", "At its size, the gap in r²SCAN+rVV10 is typically 20 to 40% too narrow, by our tests, and can be under half the real one."]}, "run_times": {"this_property": ["Our DFT code, r²SCAN single point, 2 runs (8 atoms): 10 s (4×4×4 k-mesh) and 17 s (200 k-points) on 4 vCPUs (AMD EPYC).", "Our DFT code, r²SCAN single point with band energies, 2 runs (8 atoms, 5×5×5 k-mesh): 11 s (bands at 3 k-points) and 34 s (bands at 97 k-points) on 4 vCPUs (AMD EPYC).", "Our DFT code, r²SCAN DFPT Γ-point phonons, permittivity and Born charges with their ground state (8 atoms, 200 k-points, further k-points of its own for the field's response): 2.5 min on 16 vCPUs (AMD EPYC).", "pydefect, finite-size charge corrections: 3 s on 4 vCPUs (AMD EPYC)."]}}